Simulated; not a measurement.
{"formula": "PtO2", "space_group": "Pnnm", "property": "point defect", "of": {"defect": "C on O's site"}, "method": {"name": "HSE06 supercell at one k-point, with the atoms held where r²SCAN left them after a search in PBEsol, and corrected for its size", "program": "VASP 6.6.1, with our DFT code for the band gap and the permittivities, and pydefect 0.10.1 for the correction", "known_error": "Only two deep acceptors' levels were checked, which were 0.06 and 0.13 eV deeper than measured."}, "notes": ["Charges from 0 to −2 were calculated, in a supercell of 78 atoms whose images lie 9.6 Å apart. There, at one mean-value k-point, away from Γ, VASP relaxed six defect structures with PBEsol, and then, with r²SCAN, the best at each charge that the defect held. A relaxation stops, often at its first step in the second functional, once it is predicted to gain under 4 meV more in the first or 8 meV in the second, and that gain is counted. One that runs out of steps may have up to 50 meV left. The size correction (after Kumagai and Oba) uses a static permittivity of 14.7 to 15.2 by axis.", "VASP then ran HSE06 on one of the defect's structures and on the perfect cell, with the atoms held. Those are the states that were stable in r²SCAN or might become so, and the hybrid hasn't tested any other charge. The valence-band top is the perfect cell's highest level, moved by r²SCAN's step from its k-point to the true top, and the gap of 2.0 eV is HSE06's by our DFT code. These values leave out spin–orbit coupling, which hardly changes the ground state's gap.", "Only the nearest neighbours are listed, so longer bonds may be left out.", "The remaining notes are on the crystal's structure and ground state.", "The measured crystal that matches it was made under high pressure, and may be only metastable at normal pressure."], "caution": "The crystal's structure or ground state is in some doubt; see the notes after the results.", "values": {"host_band_gap_eV": 2.04, "stable_charges": [0], "further_charges_may_be_stable": true, "transition_levels": []}, "structure": {"cell": {"a": 4.53, "b": 4.51, "c": 3.147}, "sites": [["Pt", "2a", 0, 0, 0], ["O", "4g", 0.2621, 0.3578, 0]], "relaxed_in": "r²SCAN", "starting_structure": "a measured one from the Crystallography Open Database"}, "ground_state": {"method": "r²SCAN", "program": "our DFT code", "energy_above_hull_meV_per_atom": 0, "magnetic_order": "none"}, "notes_on_the_results": {"notes": ["The defect is neutral at every Fermi level, with no level found in the gap. No positive state was found to be stable in the gap. No negative state was found to be stable in the gap.", "Counting from the valence-band top, the study from r²SCAN's energies, in the same gap, has no level in the gap.", "At a charge of 0, it has 3 Pt at 1.90 to 1.94 Å, where O had 3 Pt at 2.01 Å.", "No run was made at a positive charge, since the search stops where PBEsol shows no level of the defect's own for more holes, so such a state isn't ruled out.", "The remaining notes are on the crystal's structure and ground state.", "In our tests on compounds of Rh, Ir, Pd, Pt or Au with oxygen or a halogen, so narrow a gap in r²SCAN was typically 45 to 65% narrower than HSE06's, which may itself be too wide."]}, "run_times": {"this_property": ["Our DFT code, r²SCAN single point (6 atoms, 175 k-points): 6 s on 4 vCPUs (AMD EPYC).", "Our DFT code, HSE06 single point with band energies (6 atoms, 250 k-points, bands at 10 k-points): 53 s on 16 vCPUs (AMD EPYC).", "Our DFT code, r²SCAN single point with band energies (6 atoms, 441 k-points, bands at 4 k-points): 6 s on 4 vCPUs (AMD EPYC).", "Our DFT code, r²SCAN DFPT Γ-point phonons, permittivity and Born charges with their ground state (6 atoms, 350 k-points, further k-points of its own for the field's response): 16 s on 16 vCPUs (AMD EPYC).", "pydefect, finite-size charge corrections, 3 runs: 3 s each on 4 vCPUs (AMD EPYC), summing to 9 s.", "Its runs, timed or not, include those on the perfect crystal, and the semilocal search for the defect's structures."]}}